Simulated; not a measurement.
{"material": "monolayer Sb₂Te₃ on ZrSiS", "family": "contacts to monolayer semiconductors", "design": {"channel": "Sb2Te3", "contact": "ZrSiS", "face": null}, "system": "monolayer Sb₂Te₃ on ZrSiS", "channel": "Sb₂Te₃", "contact": "ZrSiS", "contact_structure": "ZrSiS type", "contact_face": "(001)", "method": "One unstrained sheet on a slab of the contact, relaxed in r²SCAN+rVV10 by our DFT code, with 0.1 eV of Gaussian smearing, from a structure that the learned potential PET-MAD had chosen and relaxed. The free sheet's HSE06 band edges, with spin–orbit shifts from r²SCAN in VASP, are placed by the electrostatic potential at the sheet's innermost atoms. The values are the cells' weighted mean.", "check_against_measurements": {"summary": "Against published spectra of 18 monolayers on clean conductors (such as those of Bruix et al.), hole barriers were 0.20 eV off (root mean square, and 0.64 at worst), and the change from one channel to another 0.13 eV off, while three monolayer transistors' electron barriers (Xing et al. and Liu et al.) were 0.16 to 0.63 eV under the calculated ones. The change from one contact to another is much less sure: in those spectra it was 0.23 eV off, no better than predicting no change (0.20), and in devices, mostly of thicker flakes that were calculated as one sheet, it was 0.34 eV off against 0.42, a gain that rests on one laboratory's series, with only 5 of 14 large calculated changes measured at half their size or more. One more measured contact gave no result, as its relaxation didn't settle. A later comparison, with one spectrum each of MoSSe, WSSe, PtTe₂, phosphorene, arsenene and PbI₂ (such as that of Sakano et al.), was worse: their hole barriers were 0.38 eV off (0.73 for phosphorene), and a change of channel 0.41 eV, against 0.73 for predicting none. Beyond those, only the dichalcogenides of Mo and W, PtSe₂, InSe and GaSe were compared. The other properties, the metallic compounds and most of the other contacts weren't.", "properties": {"electron barrier": {"bar": "missed, with an error of 0.23 eV in a change of contact in spectra, against 0.20 for predicting no change, though it met the bar in devices and, over all the spectra, for a change of channel", "least_change_taken_as_resolved": "0.45 eV"}, "hole barrier": {"bar": "missed, with an error of 0.23 eV in a change of contact in spectra, against 0.20 for predicting no change, though it met the bar in devices and, over all the spectra, for a change of channel", "least_change_taken_as_resolved": "0.45 eV"}}, "failed": {"a barrier's change between two contacts, against spectra": "an error in a change of 0.23 eV, against a bar of 0.40 and 0.20 for predicting no change, though it beat that against devices"}}, "limits": "This is an ideal, clean and static contact to an undoped sheet, unlike a metal that is evaporated straight onto one. The free sheet's edges are moved rigidly, which leaves out the contact's screening of the gap and the mixing of their states. Barriers read from transistors can be far lower. Only pure Fe, Co and Ni have spin, and no charge density wave is looked for, though a contact's free top layer can relax into one. The sheet can shift one thin slab's work function by up to about 0.3 eV.", "definitions": "The electron barrier is the sheet's conduction edge less the Fermi level, and the hole barrier the Fermi level less its valence edge. The spacing is between the two facing planes of atoms. The work of separation parts the two without letting either relax.", "free_sheet": {"structure": "quintuple layer", "lattice_A": [4.263, 4.263], "ionisation_energy_eV": 5.16, "electron_affinity_eV": 4.426}, "values": {"electron_barrier_eV": 0.189, "hole_barrier_eV": 0.545, "work_function_of_slab_underside_eV": 4.827, "vacuum_level_change_on_adding_sheet_eV": -0.201, "rigid_work_of_separation_J_per_m2": 0.334, "spacing_between_outer_planes_A": 3.072}, "cells": [{"contact_thickness": "2 layers", "contact_strains": [0.0413, -0.038], "area_A2": 125.93, "weight": 1, "values": {"electron_barrier_eV": 0.189, "hole_barrier_eV": 0.545, "work_function_of_slab_underside_eV": 4.827, "vacuum_level_change_on_adding_sheet_eV": -0.201, "rigid_work_of_separation_J_per_m2": 0.334, "spacing_between_outer_planes_A": 3.072}, "largest_force_eV_per_A": 0.008, "structure_from_learned_potential": {"cell_A": [[0.0, 7.384, 0.0], [-17.053, 0.0, 0.0], [0.0, 0.0, 38.977]], "symbols": ["Sb", "Sb", "Te", "Te", "Te", "Sb", "Sb", "Te", "Te", "Te", "Sb", "Sb", "Te", "Te", "Te", "Sb", "Sb", "Te", "Te", "Te", "Sb", "Sb", "Te", "Te", "Te", "Sb", "Sb", "Te", "Te", "Te", "Sb", "Sb", "Te", "Te", "Te", "Sb", "Sb", "Te", "Te", "Te", "S", "S", "S", "S", "S", "S", "S", "S", "S", "S", "Zr", "Zr", "Zr", "Zr", "Zr", "Zr", "Zr", "Zr", "Zr", "Zr", "Si", "Si", "Si", "Si", "Si", "Si", "Si", "Si", "Si", "Si", "Si", "Si", "Si", "Si", "Si", "Si", "Si", "Si", "Si", "Si", "Zr", "Zr", "Zr", "Zr", "Zr", "Zr", "Zr", "Zr", "Zr", "Zr", "S", "S", "S", "S", "S", "S", "S", "S", "S", "S", "S", "S", "S", "S", "S", "S", "S", "S", "S", "S", "Zr", "Zr", "Zr", "Zr", "Zr", "Zr", "Zr", "Zr", "Zr", "Zr", "Si", "Si", "Si", "Si", "Si", "Si", "Si", "Si", "Si", "Si", "Si", "Si", "Si", "Si", "Si", "Si", "Si", "Si", "Si", "Si", "Zr", "Zr", "Zr", "Zr", "Zr", "Zr", "Zr", "Zr", "Zr", "Zr", "S", "S", "S", "S", "S", "S", "S", "S", "S", "S"], "positions_A": [[-19.323, 3.056, 26.302], [-19.336, 5.509, 30.275], [-17.196, 4.265, 28.266], [-19.338, 3.044, 31.975], [-19.298, 5.508, 24.59], [-21.462, 6.748, 26.3], [-21.457, 9.2, 30.271], [-19.327, 7.973, 28.287], [-21.452, 6.736, 31.976], [-21.492, 9.198, 24.593], [-15.067, 3.06, 26.3], [-15.064, 5.512, 30.278], [-12.935, 4.273, 28.272], [-15.06, 3.047, 31.971], [-15.078, 5.514, 24.575], [-17.195, 6.746, 26.276], [-17.198, 9.196, 30.251], [-15.065, 7.982, 28.289], [-17.195, 6.736, 31.977], [-17.212, 9.194, 24.607], [-10.803, 3.057, 26.283], [-10.8, 5.507, 30.256], [-8.67, 4.292, 28.29], [-10.796, 3.046, 31.975], [-10.834, 5.505, 24.598], [-12.928, 6.749, 26.286], [-12.941, 9.2, 30.26], [-10.801, 7.962, 28.269], [-12.943, 6.739, 31.975], [-12.894, 9.198, 24.595], [-6.536, 3.054, 26.278], [-6.543, 5.505, 30.252], [-4.408, 4.278, 28.284], [-6.544, 3.044, 31.977], [-6.511, 5.502, 24.607], [-8.666, 6.753, 26.301], [-8.675, 9.204, 30.279], [-6.54, 7.958, 28.267], [-8.675, 6.74, 31.97], [-8.66, 9.208, 24.574], [-13.642, 3.69, 21.367], [-10.231, 3.687, 21.364], [-6.822, 3.686, 21.362], [-3.412, 3.689, 21.366], [0.0, 3.691, 21.368], [-13.644, -0.005, 21.364], [-10.233, -0.001, 21.368], [-6.822, -0.002, 21.368], [-3.409, -0.004, 21.366], [0.001, -0.006, 21.361], [-11.935, 1.844, 20.41], [-8.525, 1.843, 20.414], [-5.116, 1.843, 20.412], [-1.704, 1.845, 20.403], [-15.346, 1.845, 20.401], [-11.938, 5.536, 20.409], [-8.526, 5.537, 20.401], [-5.115, 5.537, 20.404], [-1.703, 5.535, 20.413], [-15.347, 5.535, 20.413], [-11.939, 3.692, 18.253], [-8.528, 3.692, 18.253], [-5.117, 3.692, 18.253], [-1.707, 3.692, 18.253], [-15.349, 3.692, 18.253], [-11.939, 0.0, 18.253], [-8.528, 0.0, 18.253], [-5.117, 0.0, 18.253], [-1.706, -0.0, 18.253], [-15.349, -0.001, 18.253], [-13.642, 1.846, 18.224], [-10.232, 1.846, 18.226], [-6.823, 1.846, 18.226], [-3.413, 1.846, 18.225], [-0.001, 1.846, 18.224], [-13.644, 5.538, 18.226], [-10.234, 5.538, 18.225], [-6.822, 5.538, 18.224], [-3.41, 5.538, 18.225], [-0.001, 5.538, 18.226], [-13.643, 3.692, 16.064], [-10.232, 3.692, 16.064], [-6.821, 3.692, 16.064], [-3.411, 3.692, 16.064], [0.0, 3.692, 16.064], [-13.643, 0.0, 16.064], [-10.232, 0.0, 16.064], [-6.821, 0.0, 16.064], [-3.411, 0.0, 16.064], [0.0, 0.0, 16.064], [-11.937, 1.846, 15.179], [-8.527, 1.846, 15.179], [-5.116, 1.846, 15.179], [-1.705, 1.846, 15.179], [-15.348, 1.846, 15.179], [-11.937, 5.538, 15.179], [-8.527, 5.538, 15.179], [-5.116, 5.538, 15.179], [-1.705, 5.538, 15.179], [-15.348, 5.538, 15.179], [-13.643, 3.692, 13.191], [-10.232, 3.692, 13.191], [-6.821, 3.692, 13.191], [-3.411, 3.692, 13.191], [0.0, 3.692, 13.191], [-13.643, 0.0, 13.191], [-10.232, 0.0, 13.191], [-6.821, 0.0, 13.191], [-3.411, 0.0, 13.191], [0.0, 0.0, 13.191], [-11.937, 1.846, 12.307], [-8.527, 1.846, 12.307], [-5.116, 1.846, 12.307], [-1.705, 1.846, 12.307], [-15.348, 1.846, 12.307], [-11.937, 5.538, 12.307], [-8.527, 5.538, 12.307], [-5.116, 5.538, 12.307], [-1.705, 5.538, 12.307], [-15.348, 5.538, 12.307], [-11.937, 3.692, 10.129], [-8.527, 3.692, 10.129], [-5.116, 3.692, 10.129], [-1.705, 3.692, 10.129], [-15.348, 3.692, 10.129], [-11.937, 0.0, 10.129], [-8.527, 0.0, 10.129], [-5.116, 0.0, 10.129], [-1.705, 0.0, 10.129], [-15.348, 0.0, 10.129], [-13.643, 1.846, 10.129], [-10.232, 1.846, 10.129], [-6.821, 1.846, 10.129], [-3.411, 1.846, 10.129], [0.0, 1.846, 10.129], [-13.643, 5.538, 10.129], [-10.232, 5.538, 10.129], [-6.821, 5.538, 10.129], [-3.411, 5.538, 10.129], [0.0, 5.538, 10.129], [-13.643, 3.692, 7.954], [-10.232, 3.692, 7.954], [-6.821, 3.692, 7.954], [-3.411, 3.692, 7.954], [0.0, 3.692, 7.954], [-13.643, 0.0, 7.954], [-10.232, 0.0, 7.954], [-6.821, 0.0, 7.954], [-3.411, 0.0, 7.954], [0.0, 0.0, 7.954], [-11.937, 1.846, 7.0], [-8.527, 1.846, 7.0], [-5.116, 1.846, 7.0], [-1.705, 1.846, 7.0], [-15.348, 1.846, 7.0], [-11.937, 5.538, 7.0], [-8.527, 5.538, 7.0], [-5.116, 5.538, 7.0], [-1.705, 5.538, 7.0], [-15.348, 5.538, 7.0]]}, "structure_after_dft": {"cell_A": [[0.0, 7.384, 0.0], [-17.053, 0.0, 0.0], [0.0, 0.0, 38.977]], "symbols": ["Sb", "Sb", "Te", "Te", "Te", "Sb", "Sb", "Te", "Te", "Te", "Sb", "Sb", "Te", "Te", "Te", "Sb", "Sb", "Te", "Te", "Te", "Sb", "Sb", "Te", "Te", "Te", "Sb", "Sb", "Te", "Te", "Te", "Sb", "Sb", "Te", "Te", "Te", "Sb", "Sb", "Te", "Te", "Te", "S", "S", "S", "S", "S", "S", "S", "S", "S", "S", "Zr", "Zr", "Zr", "Zr", "Zr", "Zr", "Zr", "Zr", "Zr", "Zr", "Si", "Si", "Si", "Si", "Si", "Si", "Si", "Si", "Si", "Si", "Si", "Si", "Si", "Si", "Si", "Si", "Si", "Si", "Si", "Si", "Zr", "Zr", "Zr", "Zr", "Zr", "Zr", "Zr", "Zr", "Zr", "Zr", "S", "S", "S", "S", "S", "S", "S", "S", "S", "S", "S", "S", "S", "S", "S", "S", "S", "S", "S", "S", "Zr", "Zr", "Zr", "Zr", "Zr", "Zr", "Zr", "Zr", "Zr", "Zr", "Si", "Si", "Si", "Si", "Si", "Si", "Si", "Si", "Si", "Si", "Si", "Si", "Si", "Si", "Si", "Si", "Si", "Si", "Si", "Si", "Zr", "Zr", "Zr", "Zr", "Zr", "Zr", "Zr", "Zr", "Zr", "Zr", "S", "S", "S", "S", "S", "S", "S", "S", "S", "S"], "positions_A": [[-19.309, 3.09, 26.184], [-19.342, 5.532, 30.17], [-17.193, 4.27, 28.138], [-19.335, 3.051, 31.851], [-19.288, 5.523, 24.456], [-21.474, 6.779, 26.174], [-21.438, 9.222, 30.162], [-19.322, 7.984, 28.175], [-21.447, 6.743, 31.851], [-21.498, 9.212, 24.458], [-15.072, 3.095, 26.194], [-15.051, 5.534, 30.183], [-12.928, 4.281, 28.156], [-15.055, 3.05, 31.85], [-15.082, 5.527, 24.449], [-17.196, 6.765, 26.138], [-17.189, 9.207, 30.124], [-15.064, 7.99, 28.182], [-17.191, 6.744, 31.852], [-17.206, 9.21, 24.488], [-10.812, 3.078, 26.151], [-10.783, 5.523, 30.137], [-8.666, 4.298, 28.182], [-10.79, 3.053, 31.851], [-10.839, 5.517, 24.474], [-12.915, 6.774, 26.158], [-12.947, 9.218, 30.146], [-10.8, 7.969, 28.149], [-12.939, 6.745, 31.851], [-12.886, 9.21, 24.468], [-6.528, 3.073, 26.139], [-6.544, 5.517, 30.127], [-4.407, 4.288, 28.169], [-6.54, 3.052, 31.851], [-6.51, 5.517, 24.484], [-8.662, 6.788, 26.198], [-8.672, 9.226, 30.186], [-6.535, 7.964, 28.14], [-8.67, 6.742, 31.849], [-8.657, 9.221, 24.448], [-13.643, 3.694, 21.396], [-10.23, 3.686, 21.392], [-6.823, 3.685, 21.391], [-3.411, 3.692, 21.396], [0.0, 3.695, 21.394], [-13.645, -0.005, 21.393], [-10.232, 0.002, 21.395], [-6.822, 0.003, 21.394], [-3.41, -0.002, 21.395], [0.0, -0.008, 21.39], [-11.935, 1.846, 20.437], [-8.526, 1.845, 20.44], [-5.118, 1.845, 20.439], [-1.707, 1.845, 20.432], [-15.347, 1.845, 20.43], [-11.94, 5.538, 20.436], [-8.527, 5.537, 20.43], [-5.114, 5.538, 20.433], [-1.703, 5.537, 20.44], [-15.349, 5.537, 20.44], [-11.938, 3.692, 18.288], [-8.527, 3.69, 18.287], [-5.116, 3.691, 18.288], [-1.705, 3.692, 18.288], [-15.348, 3.693, 18.288], [-11.937, -0.0, 18.288], [-8.527, 0.0, 18.288], [-5.116, 0.0, 18.288], [-1.706, -0.001, 18.288], [-15.348, -0.002, 18.287], [-13.642, 1.845, 18.256], [-10.232, 1.845, 18.257], [-6.821, 1.845, 18.257], [-3.411, 1.845, 18.257], [-0.0, 1.845, 18.256], [-13.643, 5.537, 18.257], [-10.233, 5.538, 18.256], [-6.821, 5.538, 18.256], [-3.41, 5.538, 18.257], [-0.0, 5.537, 18.257], [-13.643, 3.692, 16.083], [-10.232, 3.692, 16.083], [-6.821, 3.692, 16.083], [-3.411, 3.692, 16.083], [0.0, 3.692, 16.083], [-13.643, 0.0, 16.083], [-10.232, 0.0, 16.083], [-6.821, 0.0, 16.083], [-3.411, 0.0, 16.083], [0.0, 0.0, 16.083], [-11.937, 1.846, 15.214], [-8.527, 1.846, 15.214], [-5.116, 1.846, 15.214], [-1.705, 1.846, 15.214], [-15.348, 1.846, 15.214], [-11.937, 5.538, 15.214], [-8.527, 5.538, 15.214], [-5.116, 5.538, 15.214], [-1.705, 5.538, 15.214], [-15.348, 5.538, 15.214], [-13.643, 3.692, 13.24], [-10.232, 3.692, 13.24], [-6.821, 3.692, 13.24], [-3.411, 3.692, 13.24], [0.0, 3.692, 13.24], [-13.643, 0.0, 13.24], [-10.232, 0.0, 13.24], [-6.821, 0.0, 13.24], [-3.411, 0.0, 13.24], [0.0, 0.0, 13.24], [-11.937, 1.846, 12.372], [-8.527, 1.846, 12.372], [-5.116, 1.846, 12.372], [-1.705, 1.846, 12.372], [-15.348, 1.846, 12.372], [-11.937, 5.538, 12.372], [-8.527, 5.538, 12.372], [-5.116, 5.538, 12.372], [-1.705, 5.538, 12.372], [-15.348, 5.538, 12.372], [-11.937, 3.692, 10.181], [-8.527, 3.692, 10.181], [-5.116, 3.692, 10.181], [-1.705, 3.692, 10.181], [-15.348, 3.692, 10.181], [-11.937, 0.0, 10.181], [-8.527, 0.0, 10.181], [-5.116, 0.0, 10.181], [-1.705, 0.0, 10.181], [-15.348, 0.0, 10.181], [-13.643, 1.846, 10.181], [-10.232, 1.846, 10.181], [-6.821, 1.846, 10.181], [-3.411, 1.846, 10.181], [0.0, 1.846, 10.181], [-13.643, 5.538, 10.181], [-10.232, 5.538, 10.181], [-6.821, 5.538, 10.181], [-3.411, 5.538, 10.181], [0.0, 5.538, 10.181], [-13.643, 3.692, 8.015], [-10.232, 3.692, 8.015], [-6.821, 3.692, 8.015], [-3.411, 3.692, 8.015], [0.0, 3.692, 8.015], [-13.643, 0.0, 8.015], [-10.232, 0.0, 8.015], [-6.821, 0.0, 8.015], [-3.411, 0.0, 8.015], [0.0, 0.0, 8.015], [-11.937, 1.846, 7.043], [-8.527, 1.846, 7.043], [-5.116, 1.846, 7.043], [-1.705, 1.846, 7.043], [-15.348, 1.846, 7.043], [-11.937, 5.538, 7.043], [-8.527, 5.538, 7.043], [-5.116, 5.538, 7.043], [-1.705, 5.538, 7.043], [-15.348, 5.538, 7.043]]}}], "run_times": ["starting structure from the learned potential PET-MAD (160 atoms): 106 s on 16 vCPUs (AMD EPYC).", "r²SCAN+rVV10 relaxation in our DFT code (160 atoms): 1,767 s on 60 vCPUs (Intel Xeon).", "r²SCAN+rVV10 single point in our DFT code (160 atoms): 380 s on 60 vCPUs (Intel Xeon).", "r²SCAN+rVV10 single points on the whole and its two parts in our DFT code (160 atoms): 498 s on 60 vCPUs (Intel Xeon)."]}